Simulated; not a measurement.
{"formula": "MgFeCrO4", "space_group": "P4_122", "property": "band gap", "method": {"name": "HSE06, without phonons or spin–orbit coupling", "program": "dft", "known_error": "In our tests on 44 magnetic insulators of 3d metals, HSE06 missed the measured gap, mostly an edge of absorption, by 0.7 eV on average, and was usually too wide."}, "notes": ["The least direct gap is taken within one spin.", "Excitations within a partly filled d shell can absorb light far below this gap.", "The remaining notes are on the crystal's structure and ground state.", "r²SCAN+U can choose the wrong magnetic order, or give one to a crystal that really has none."], "structure": {"cell": {"a": 5.94, "c": 8.41}, "sites": [["Mg", "4c", 0.2519, 0.2519, 0.375], ["Fe", "4a", 0, 0.2524, 0], ["Cr", "4b", 0.5, 0.2497, 0], ["O", "8d", 0.0214, 0.2536, 0.7584], ["O", "8d", 0.2544, 0.4797, 0.9869]], "relaxed_in": "r²SCAN+U (U = 2.5 eV on Fe and 1 eV on Cr)", "starting_structure": "a calculated one from the Open Quantum Materials Database"}, "values": {"band_gap_eV": 3.11, "gap_type": "indirect", "valence_top_at": "M", "conduction_bottom_at": "Γ", "least_direct_gap_eV": 3.15, "least_direct_gap_at": "M", "sizes_of_the_largest_moments_within_atomic_spheres_μB": {"Fe": 4.05, "Cr": 2.48, "O": 0.2}}, "ground_state": {"method": "r²SCAN+U", "program": "dft", "energy_above_hull_meV_per_atom": 18, "band_gap_eV": 1.98, "magnetic_order": "ferrimagnetic"}, "notes_on_the_results": {"notes": ["Both edges belong to the minority spin."]}, "run_times": {"this_property": ["HSE06 single point (28 atoms, 32 k-points, spin-polarised): 65 s on 16 vCPUs (AMD EPYC)."]}}